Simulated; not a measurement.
{"formula": "CaCu2S2", "space_group": "P-3m1", "property": "point defect", "of": {"defect": "Cl on S's site"}, "method": {"name": "HSE06 supercell at one k-point, with the atoms held where r²SCAN left them after a search in PBEsol, and corrected for its size", "program": "VASP 6.6.1, with our DFT code for the band gap and the permittivities, and pydefect 0.10.1 for the correction", "known_error": "Twenty donors' levels were 0.13 eV from measured ones on average, but the eight deeper than 0.1 eV were 0.3 off and the worst 1.2."}, "notes": ["Charges from +1 to −1 were calculated, in a supercell of 60 atoms whose images lie 10.1 Å apart. There, at one mean-value k-point, away from Γ, VASP relaxed twelve defect structures with PBEsol, and then, with r²SCAN, the best at each charge that the defect held. A relaxation stops, often at its first step in the second functional, once it is predicted to gain under 4 meV more in the first or 8 meV in the second, and that gain is counted. One that runs out of steps may have up to 50 meV left. The size correction (after Kumagai and Oba) uses a static permittivity of 12.3 to 13.0 by axis.", "Only the nearest neighbours are listed, so longer bonds may be left out.", "The remaining notes are on the crystal's structure and ground state.", "r²SCAN puts Cu's and Ag's filled d levels too high, so such a compound's gap is typically 0.6 to 1.1 eV too narrow, and can close."], "caution": "Some of these results are doubtful; see the notes after them.", "values": {"host_band_gap_eV": 2.42, "stable_charges": [1, 0], "transition_levels": [{"charges": "+1/0", "above_valence_band_eV": 2.4, "below_conduction_band_eV": 0.02, "kind": "shallow donor"}]}, "structure": {"cell": {"a": 3.894, "c": 6.506}, "sites": [["Ca", "1a", 0, 0, 0], ["Cu", "2d", "1/3", "2/3", 0.3744], ["S", "2d", "1/3", "2/3", 0.7412]], "relaxed_in": "r²SCAN", "starting_structure": "a measured one from the Crystallography Open Database"}, "ground_state": {"method": "r²SCAN", "program": "our DFT code", "energy_above_hull_meV_per_atom": 17, "magnetic_order": "none"}, "notes_on_the_results": {"notes": ["VASP then ran HSE06 on three of the defect's structures and on the perfect cell, with the atoms held. Those are the states that were stable in r²SCAN or might become so, and the hybrid hasn't tested any other charge. The valence-band top is the perfect cell's highest level, moved by r²SCAN's step from its k-point to the true top, and the gap of 2.4 eV is HSE06's by our DFT code.", "As the Fermi level rises through the gap, the defect's charge goes from +1 to 0. (+1/0) is shallow: no deeper state of its electron was found, and a hydrogen-like model with a calculated band mass of 0.23 free-electron masses binds it by roughly 0.02 eV. No negative state was found to be stable in the gap (though the crossing (+1/−1) lies only 0.01 eV inside the conduction band).", "Counting from the valence-band top, the study from r²SCAN's energies, in the same gap, has (+1/−1) at 2.38 eV.", "At a charge of +1, it has 4 Cu at 2.76 to 3.09 Å and 3 Ca at 2.78 Å, where S had 4 Cu at 2.37 Å and 3 Ca at 2.81 Å.", "A shallow level's depth isn't the hybrid's own, since the model takes its mass and permittivity from the study in r²SCAN. HSE06 often makes so wide a gap too narrow, by a few tenths of an eV or, in the widest, by over 2 eV, so levels may lie further from one edge or both than is given, and one just inside the true gap may be missed.", "The remaining notes are on the crystal's structure and ground state.", "Only estimates put some other structures of this formula higher, so one may still be lower. They rest partly on a stored DFT result in our DFT code's r²SCAN+rVV10, shifted by a fit to the scale of our DFT code's r²SCAN, and partly on a structure that a learned potential relaxed, and DFT didn't."]}, "run_times": {"this_property": ["Our DFT code, r²SCAN single point (5 atoms, 144 k-points): 5 s on 4 vCPUs (AMD EPYC).", "Our DFT code, HSE06 single point with band energies (5 atoms, 144 k-points, bands at 2 k-points): 21 s on 16 vCPUs (AMD EPYC).", "Our DFT code, r²SCAN single point with band energies (5 atoms, 243 k-points, bands at 4 k-points): 5 s on 4 vCPUs (AMD EPYC).", "Our DFT code, r²SCAN DFPT Γ-point phonons, permittivity and Born charges with their ground state (5 atoms, 196 k-points, further k-points of its own for the field's response): 46 s on 4 vCPUs (AMD EPYC).", "pydefect, finite-size charge corrections, 13 runs: 2 to 3 s each on 4 vCPUs, summing to 31 s.", "Its runs, timed or not, include those on the perfect crystal, and the semilocal search for the defect's structures."]}}